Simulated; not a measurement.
{"material": "amorphous Nb₀.₈Ta₀.₂O₂.₅ on GaN", "family": "amorphous insulators on GaN and silicon carbide", "design": {"channel": "GaN", "host": "Nb", "guest": "Ta", "share": 0.2, "nitrogen": 0}, "what": "band alignment of amorphous Nb₀.₈Ta₀.₂O₂.₅ on GaN(0001)", "method": "The line-up is the mean of 10 stacks in r²SCAN, and the insulator's edges are the median of 6 vibrating cells in dielectric-dependent PBE0. All were quenched with the learned potential PET-MAD. The channel's edges are HSE06's, with spin–orbit coupling. The code is our DFT code, but for the channel's lattice and spin–orbit shift and the permittivity, which are VASP's. The interfaces are abrupt, with no interlayer. A stack has a gap if r²SCAN gives it over 0.3 eV at its one k-point. The others are averaged in, and the barriers are unsound if they are the majority. The optical permittivity is from r²SCAN in VASP.", "check_against_measurements": {"summary": "Barriers for holes were compared with 18 photoemission values from three groups, mostly of simple oxides on GaN. A change of insulator within one group's values was 0.63 eV off, against 1.03 eV for predicting no change, but among the metal oxides alone it was hardly better than predicting no change. Barriers for electrons failed the same check (1.6 eV off, no better than no change), and oxynitrides, the interface's own dipole and the other properties are unchecked.", "properties": {"barrier for holes": {"bar": "missed, with an error in a change of 0.63 eV, where 0.5 was allowed and predicting no change gives 1.03", "least_change_taken_as_resolved": "0.65 eV"}}, "failed": {"barrier for electrons": "an error in a change of 1.63 eV, against a bar of 0.50 and 1.60 for predicting no change"}}, "known_limit": "Against 12 measured cases on GaN and SiC, ten of this method's conduction edges were within about 0.8 eV, as often high as low. MgO's was about 3 eV too low, and that of an oxide of Al and Ti 1.5 eV too high. So a change in the barrier for electrons between insulators was no better than predicting none.", "caveats": ["By our own rule, a cell is partly crystallised if its cations' strongest Bragg peak is over half a perfect crystal's. Glassy ones have 0.15 to 0.4 of it, and some lie between.", "The hybrid's gaps of these glasses can miss those of real films by about 2 eV either way. Silica's is 9.9 eV against a measured 8.9 (Afanas'ev and Stesmans, 2000), and MgO's barriers on GaN are 2.3 eV for holes and 0.1 for electrons, against a measured 1.2 and 2.8 (Supardan and colleagues, 2019)."], "percent_of_stacks_with_a_gap": 100.0, "channel_gap_ev": 3.154, "values": {"electron_barrier_ev": 0.797, "hole_barrier_ev": 1.173, "insulator_gap_ev": 5.124}, "standard_errors_of_sampling": {"electron_barrier_ev": 0.139, "hole_barrier_ev": 0.139, "insulator_gap_ev": 0.189}, "partly_crystallised_but_counted_with_the_rest": {"stacks": "0 of 10", "cells_of_the_glass": "0 of 6"}, "definitions": "The barrier for holes is the channel's valence edge less the insulator's, and that for electrons is the insulator's conduction edge less the channel's. By our own rule, the glass's valence edge passes over one filled level for every 20 anions, which in oxides usually puts it 0.2 to 0.7 eV under the highest, and with nitrogen can put it further. Its conduction edge passes over up to as many empty levels that are spread over fewer than ten atoms.", "run_times": ["r²SCAN and HSE06 on the channel's crystal in our DFT code (4 atoms): 11 s on 16 vCPUs (Intel Xeon).", "melt, quench and vibrations of the glass with PET-MAD, 6 runs (105 atoms): 850 to 2,890 s each on 4 vCPUs (AMD EPYC, Intel Xeon).", "r²SCAN relaxation of the glass in our DFT code, 6 runs (105 atoms): 214 to 764 s each on 16 vCPUs (AMD EPYC, Intel Xeon).", "levels of the glass in our DFT code, once with HSE06 and twice with dielectric-dependent PBE0, 6 runs (105 atoms): 308 to 757 s each on 16 vCPUs (AMD EPYC, Intel Xeon).", "melt and quench of the insulator on the channel with PET-MAD, 10 runs (282 atoms): 651 to 2,253 s each on 16 vCPUs (AMD EPYC, Intel Xeon).", "r²SCAN relaxation of the stack in our DFT code, 10 runs (372 atoms): 413 to 1,036 s each on 16 vCPUs (AMD EPYC, Intel Xeon)."]}